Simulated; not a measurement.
{"formula": "MnCoRuAl", "space_group": "F-43m", "property": "altermagnetism and spin splitting", "method": {"name": "r²SCAN", "program": "dft", "known_error": "Its classing of a given order agreed with a second analysis for all 137 antiferromagnets in our tests, so it is as sure as the calculated order and structure."}, "notes": ["The remaining notes are on the crystal's structure and ground state.", "r²SCAN puts the magnetic metals Cr, Fe and Co too low in energy beside many of their compounds, so one that has been made can seem unstable, most of all where that element is among its competing phases.", "r²SCAN can give a metal moments that are too large, or that the real one lacks, and can choose the wrong order."], "caution": "The crystal's structure or ground state is in some doubt; see the notes after the results.", "values": {"is_altermagnet": false, "largest_spin_moment_within_a_sphere_μB": 3.26}, "structure": {"cell": {"a": 5.863}, "sites": [["Mn", "4a", 0, 0, 0], ["Co", "4c", 0.25, 0.25, 0.25], ["Ru", "4d", 0.75, 0.75, 0.75], ["Al", "4b", 0.5, 0.5, 0.5]], "relaxed_in": "r²SCAN", "starting_structure": "a calculated one from the Open Quantum Materials Database"}, "ground_state": {"method": "r²SCAN", "program": "dft", "energy_above_hull_meV_per_atom": 47, "magnetic_order": "antiferromagnetic"}, "notes_on_the_results": {"notes": ["In the calculated order, spins are opposed in 1/4 of the Co–Mn pairs at 2.54 Å. The real crystal's pattern can be another.", "It isn't an altermagnet, since a translation takes one spin's atoms to the other's, which makes the two spins' bands the same at every k-point. None of the orders that were searched is one.", "The remaining notes are on the crystal's structure and ground state.", "In its magnetic order, a distortion strains the crystal by up to 0.8% and shifts atoms by up to 0.04 Å, which is averaged out in the structure that is given."]}}